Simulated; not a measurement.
{"formula": "BaZn2Sn2", "space_group": "P4/nmm", "property": "vacancy", "of": {"defect": "Zn vacancy", "site": ["Zn", "2a", 0.75, 0.25, 0], "charge": 0}, "method": {"name": "r²SCAN supercell, relaxed in a fixed cell", "program": "dft", "known_error": "In 25 pure metals the vacancy's energy was 0.3 eV from the measured one on average and up to 1.1 eV off; no alloy or metallic compound was checked, and of magnetic compounds only two oxides, whose O vacancies were 0.3 and 0.9 eV too high."}, "notes": ["It is in a supercell of 50 atoms that repeats every 10.7 Å.", "Its cell was run without spin, so no moment was looked for.", "In the compound the chemical potential of Zn is at most its element's, and wherever it is lower, the vacancy costs less by as much.", "An element's sites are numbered in the order in which the structure lists them.", "The values leave out spin–orbit coupling."], "structure": {"origin_choice": 2, "cell": {"a": 4.765, "c": 11.27}, "sites": [["Ba", "2c", 0.25, 0.25, 0.2421], ["Zn", "2a", 0.75, 0.25, 0], ["Zn", "2c", 0.25, 0.25, 0.6346], ["Sn", "2b", 0.75, 0.25, 0.5], ["Sn", "2c", 0.25, 0.25, 0.8723]], "relaxed_in": "r²SCAN", "starting_structure": "a measured one from the Crystallography Open Database"}, "values": {"formation_energy_with_its_atom_put_in_its_element_eV": 0.67, "the_same_with_no_atom_moved_eV": 0.81, "element_as": "hcp Zn (space group P6_3/mmc)", "change_of_net_moment_muB": null}, "ground_state": {"method": "r²SCAN", "program": "dft", "energy_above_hull_meV_per_atom": 0, "magnetic_order": "none"}, "notes_on_the_results": {"notes": ["Of the sites that DFT relaxed, the cheapest is Zn1. The energy with no atom moved is rough, since it adds the gain by relaxing as found on the relaxation's coarser k-points.", "Relaxing moves the nearest atoms: 4 Sn by 0.04 Å outwards.", "The final run's finer k-points raised the vacancy's energy by 0.11 eV, which is included. A learned potential (PET-OMat) gave DFT its first guesses, and found no other low minimum by pushing the atoms around this vacancy. Also relaxed: Zn2, 0.13 eV higher (its largest move is Sn's 0.13 Å)."]}, "run_times": {"this_property": ["The learned potential PET-OMat, relaxations of a supercell with a vacancy (49 atoms, 2 defect positions): 31 s on 16 vCPUs (AMD EPYC).", "r²SCAN relaxation in a fixed cell, 3 runs (18 k-points, 5 steps): from 71 s (50 atoms) to 79 s (49 atoms) on 16 vCPUs (AMD EPYC), summing to 3.7 min.", "r²SCAN single point, 6 runs: from 41 s (49 atoms, 18 k-points) to 4.0 min (49 atoms, 120 k-points) on 16 vCPUs (AMD EPYC), summing to 14 min.", "r²SCAN single point (10 atoms, 90 k-points): 15 s on 4 vCPUs (AMD EPYC).", "Together these used 4.9 vCPU-hours.", "Its runs, timed or not, include those on the perfect crystal, but not any shared ones behind its element's energy."]}}